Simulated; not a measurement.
{"formula": "Na7U5Si4O24", "space_group": "P-1", "property": "band gap", "method": {"name": "HSE06, without phonons or spin–orbit coupling", "program": "dft", "known_error": "We have no test on such magnets, and in our tests on four magnetic dioxides of actinides HSE06 missed the measured gap by 0.3 eV on average."}, "notes": ["Spin–orbit coupling, which is left out, splits a partly filled f shell, and may change this gap markedly.", "Coordinates of k are in the reciprocal axes of the conventional cell.", "The remaining notes are on the crystal's structure and ground state.", "The ground state's moments on uranium are the spins alone, without the orbital moments that spin–orbit coupling brings. The real moments on uranium, and their order, may be quite different, or they may vanish.", "r²SCAN+U can choose the wrong magnetic order, or give one to a crystal that really has none."], "caution": "The crystal's structure or ground state is in some doubt; see the notes after the results.", "structure": {"cell": {"a": 6.837, "b": 6.971, "c": 11.849, "alpha": 95.43, "beta": 98.19, "gamma": 91.05}, "sites": [["Na", "1a", 0, 0, 0], ["Na", "2i", 0.2388, 0.4776, 0.0219], ["Na", "2i", 0.2367, 0.5032, 0.5576], ["Na", "2i", 0.2452, 0.011, 0.5503], ["U", "1d", 0.5, 0, 0], ["U", "2i", 0.0512, 0.71, 0.2699], ["U", "2i", 0.328, 0.2156, 0.2835], ["Si", "2i", 0.1504, 0.8062, 0.761], ["Si", "2i", 0.4947, 0.2804, 0.7697], ["O", "2i", -0.0014, 0.3796, 0.2485], ["O", "2i", 0.0077, 0.04, 0.2895], ["O", "2i", 0.0086, 0.7045, 0.1055], ["O", "2i", 0.0927, 0.7164, 0.4339], ["O", "2i", 0.2394, 0.8739, 0.8953], ["O", "2i", 0.2752, 0.2868, 0.7033], ["O", "2i", 0.3109, 0.1493, 0.1067], ["O", "2i", 0.3339, 0.7776, 0.6898], ["O", "2i", 0.3522, 0.2614, 0.444], ["O", "2i", 0.368, 0.5289, 0.2395], ["O", "2i", 0.3811, 0.894, 0.2865], ["O", "2i", 0.4937, 0.2563, 0.9071]], "relaxed_in": "r²SCAN+U (U = 1 eV on uranium)", "starting_structure": "a calculated one from the Materials Project"}, "values": {"band_gap_eV": 2.36, "gap_type": "direct", "valence_top_at": "zone-boundary point k = (0, 0.5, −0.5)", "conduction_bottom_at": "zone-boundary point k = (0, 0.5, −0.5)", "least_direct_gap_eV": 2.36, "band_gap_with_spin_orbit_eV": null, "sizes_of_the_largest_moments_within_atomic_spheres_μB": {"U": 0.89}}, "ground_state": {"method": "r²SCAN+U", "program": "dft", "energy_above_hull_meV_per_atom": 0, "band_gap_eV": 1.23, "band_gap_with_spin_orbit_eV": 0.9, "magnetic_order": "ferrimagnetic", "kind_of_order_is_decided_in_this_method": false}, "notes_on_the_results": {"notes": ["Both edges belong to the majority spin.", "The valence bands are as high at Γ, to within 0.01 eV.", "HSE06 with spin–orbit coupling isn't set up here for magnets. The change that the coupling makes in r²SCAN+U would leave a gap of 2.03 eV, but what it does to this partly filled shell there needn't hold in HSE06.", "The remaining notes are on the crystal's structure and ground state.", "The magnetic order is undecided, since the lowest states are too close to rank with confidence.", "The ground state's band edges weren't searched for again with spin–orbit coupling, so its gap with that may be too wide."]}, "run_times": {"this_property": ["HSE06 single point with band energies, 2 runs (40 atoms, 18 k-points, bands at 6 k-points, spin-polarised): 11 to 15 min each on 32 vCPUs (AMD EPYC).", "PBEsol+U single point, 2 runs (40 atoms, 9 k-points, spin-polarised): 39 to 55 s each on 4 vCPUs (AMD EPYC).", "PBEsol+U search for the lowest filling of the orbitals (40 atoms, 9 k-points, spin-polarised, light settings): 4.0 min on 4 vCPUs (AMD EPYC).", "Together these used 15 vCPU-hours."]}}